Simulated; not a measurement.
{"formula": "Sc2GeAt2", "space_group": "R-3m", "property": "refractive index and optical absorption", "method": {"name": "r²SCAN+rVV10 by independent particles, moved to HSE06's gap, without excitons, local fields, phonons or spin–orbit coupling", "program": "dft", "known_error": "In our test on PbTe, whose gap spin–orbit coupling nearly closes, this method falsely made it a solar cell of 28% efficiency."}, "notes": ["Local fields would lower the index and the absorption most for light polarised perpendicular to its layers. In our tests on four layered semiconductors, that index less the one within the layers was 0.2 to 0.6 too high, so a large birefringence may be half the real one, and a small one many times too small or of the wrong sign. If p, d or f levels of At form a band edge, spin–orbit coupling mixes them, which can shrink the spread between polarisations.", "Coordinates of k are in the reciprocal axes of the conventional cell.", "The remaining notes are on the crystal's structure and ground state.", "Nearly all the compounds of At from which the hull is built are copies of like elements' compounds, so a missing competing phase is likelier than usual.", "Spin–orbit coupling, left out unless a result names it, is strong in At. In our r²SCAN tests it raised four astatides' formation energies by 0.2 eV per At atom, lowered KAtF₄'s by as much, and narrowed the astatides' gaps by up to 0.9 eV.", "With spin–orbit coupling a gap in r²SCAN+rVV10 is usually too narrow, so it needn't be nearer the real one than the gap without."], "caution": "Some of these results are doubtful; see the notes after them.", "structure": {"cell": {"a": 4.053, "c": 31.29}, "sites": [["Sc", "6c", 0, 0, 0.3789], ["Ge", "3a", 0, 0, 0], ["At", "6c", 0, 0, 0.2238]], "relaxed_in": "r²SCAN+rVV10", "starting_structure": "a guess, made by putting other elements into another crystal's structure, with its cell estimated from like compounds, by learned potentials and a fit to DFT's volumes"}, "values": {"refractive_index_at_long_wavelengths": 3.43, "electronic_permittivity": 11.8, "refractive_index_at_589_nm": 2.42, "refractive_index_at_589_nm_by_polarisation": {"across c": 1.85, "along c": 3.55}, "birefringence_at_long_wavelengths": 0.57, "birefringence_at_589_nm": 1.7, "abbe_number": null, "onset_of_direct_absorption_at_1_per_μm_eV": 1.26, "onset_above_band_gap_eV": 0.87, "onset_of_direct_absorption_at_10_per_μm_eV": 1.31, "direct_absorption_at_589_nm_per_μm": 28, "efficiency_of_an_ideal_solar_cell_0.5_μm_thick_by_direct_absorption_percent": 4.7}, "ground_state": {"method": "r²SCAN+rVV10", "program": "dft", "energy_above_hull_meV_per_atom": 0, "magnetic_order": "none"}, "notes_on_the_results": {"notes": ["Spin–orbit coupling takes much of HSE06's gap, so this spectrum, which lacks it, may be far from the real one.", "Every transition is moved up by 0.35 eV, which makes the least direct gap 1.26 eV, as in HSE06. The band gap in HSE06 is 0.39 eV, and without phonons nothing is absorbed between the two.", "The transition across r²SCAN+rVV10's least direct gap, at the zone-boundary point k = (0.5, 0, 0.5), is allowed: its Kane energy 2|p|²/m is 1.36 eV, as a mean over polarisations (2.0 across c and 0.00 along c).", "Some polarisation reaches 1 per μm at 1.26 eV, and at 1.68 eV all of them do, a spread of 0.42 eV. By axis, it is first reached at 1.26 eV across c and 1.68 eV along c.", "Up to 8 eV, the mean ε₂, smoothed by 0.1 eV, has peaks of 16 at 1.7 eV, 9.6 at 3.7 eV, 7.9 at 5.4 eV and 8.2 at 7.0 eV.", "Light of 589 nm lies above the direct gap, so the index there is the real part of a complex one, which we haven't tested and which can change fast with the wavelength. The mean index rises by 0.4603 from 656 to 486 nm, for an Abbe number of 3.1, which doesn't count, since the crystal absorbs at or near those wavelengths.", "The mean indices, the absorption, its onsets and the efficiency are from n and k averaged over the three principal polarisations, whose permittivities are the eigenvalues of the complex tensor. The electronic permittivity is the mean of those eigenvalues in the static limit, and so needn't be the mean index squared. At 589 nm the three polarisations have indices of 1.85, 1.85 and 3.55, and coefficients 4πk/λ of 34, 34 and 17 per μm. Where the polarisations differ much, a real film or powder can be far from their mean, depending on its grains' size and orientation.", "Sunlight (AM1.5G) offers 67.0 mA/cm² above the band gap of 0.39 eV, of which a film 500 nm thick on a mirror, with no reflection at its front, absorbs 36.9 by direct transitions. With only the radiative loss of a perfect absorber with that gap, a film's efficiency would be 4.7%. With so indirect a gap a real film also absorbs with a phonon's help, as silicon does, and could be far more efficient.", "Spin–orbit coupling, which is left out, leaves little or no band gap, and may move the onsets too. A solar cell's efficiency could be far from this one.", "The onsets share the error of HSE06's gap. In our tests on 27 semiconductors to which it gave under 1 eV, HSE06 missed the measured gap by 0.2 eV on average.", "The remaining notes are on the crystal's structure and ground state.", "In r²SCAN+rVV10, a gap as narrow as this crystal's is often half the real one, or less.", "Spin–orbit coupling takes the ground state's density of states at the Fermi level from 0.00 to 0.15 per eV per atom."]}, "run_times": {"this_property": ["HSE06 single point with band energies (5 atoms, 98 k-points, bands at 2 k-points): 37 s on 16 vCPUs (Intel Xeon).", "r²SCAN+rVV10 single point with independent-particle optics, 2 runs (5 atoms, 338 k-points): 40 s (1 k-point for the optics, 19 empty bands) and 37 min (37 empty bands, k·p interpolation between the k-points) on 4 vCPUs (Intel Xeon).", "Together these used 2.7 vCPU-hours."]}}